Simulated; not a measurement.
{"formula": "Sr2BN2I", "space_group": "P2_1/m", "property": "dielectric response", "method": {"name": "r²SCAN perturbation theory, at 0 K", "program": "dft", "known_error": "In our tests against measurements, in r²SCAN, electronic permittivities of main-group and closed-shell compounds were typically 4% too high (65 crystals), and static ones under 20 were 4% off (85, mostly measured at room temperature)."}, "notes": ["The indices and the reflectance, at normal incidence, hold well below the gap and above the vibrations, and the polarisability is by Clausius and Mossotti's relation. A single permittivity is a mean over directions, and the single index and the reflectance follow from the mean electronic permittivity. The principal indices are listed lowest first, and the birefringence is their spread.", "Tensors have x along a and y in the plane of a and b, and a Born tensor is that of the atom at its site's listed position, with a row for each direction of the field. An element's sites are numbered in the structure's order.", "The listed frequencies are harmonic, at Γ and transverse, with each degenerate set given once. Stability away from Γ wasn't calculated.", "The values leave out spin–orbit coupling.", "The remaining notes are on the crystal's structure and ground state.", "The gap in r²SCAN is typically 20 to 30% too narrow, by our tests."], "structure": {"cell": {"a": 10.323, "b": 4.225, "c": 13.294, "beta": 91.24}, "sites": [["Sr", "2e", 0.0756, 0.25, 0.4038], ["Sr", "2e", 0.1944, 0.25, 0.8842], ["Sr", "2e", 0.6044, 0.25, 0.3259], ["Sr", "2e", 0.6483, 0.25, 0.8699], ["B", "2e", 0.1613, 0.25, 0.6474], ["B", "2e", 0.5836, 0.25, 0.1043], ["N", "2e", 0.053, 0.25, 0.5904], ["N", "2e", 0.2694, 0.25, 0.7056], ["N", "2e", 0.4776, 0.25, 0.1606], ["N", "2e", 0.6955, 0.25, 0.0549], ["I", "2e", 0.0792, 0.25, 0.1419], ["I", "2e", 0.6529, 0.25, 0.5966]], "relaxed_in": "r²SCAN", "starting_structure": "a measured one from the Crystallography Open Database"}, "values": {"static_permittivity": 7.63, "electronic_permittivity": 3.56, "ionic_permittivity": 4.06, "refractive_index": 1.89, "principal_refractive_indices": [1.866, 1.879, 1.917], "birefringence": 0.051, "reflectance_below_the_gap": 0.094, "electronic_polarisability_Å3_per_formula_unit": 15.9, "static_permittivity_tensor": [[7.33, 0, 0.41], [0, 7.51, 0], [0.41, 0, 8.04]], "electronic_permittivity_tensor": [[3.66, 0, 0.05], [0, 3.48, 0], [0.05, 0, 3.55]], "born_charges_e": [{"site": "Sr1", "mean": 2.4, "tensor": [[2.2, 0, 0], [0, 2.56, 0], [-0.03, 0, 2.42]]}, {"site": "Sr2", "mean": 2.37, "tensor": [[2.2, 0, 0.18], [0, 2.51, 0], [-0.07, 0, 2.38]]}, {"site": "Sr3", "mean": 2.37, "tensor": [[2.22, 0, -0.03], [0, 2.49, 0], [0.16, 0, 2.39]]}, {"site": "Sr4", "mean": 2.4, "tensor": [[2.25, 0, 0.21], [0, 2.53, 0], [0.2, 0, 2.41]]}, {"site": "B1", "mean": 0.98, "tensor": [[2.24, 0, 1.72], [0, -0.31, 0], [1.79, 0, 1.0]]}, {"site": "B2", "mean": 0.79, "tensor": [[2.05, 0, -1.37], [0, -0.29, 0], [-1.37, 0, 0.61]]}, {"site": "N1", "mean": -2.3, "tensor": [[-2.68, 0, -0.81], [0, -1.85, 0], [-0.82, 0, -2.37]]}, {"site": "N2", "mean": -2.21, "tensor": [[-2.62, 0, -0.75], [0, -1.79, 0], [-0.77, 0, -2.23]]}, {"site": "N3", "mean": -2.16, "tensor": [[-2.64, 0, 0.47], [0, -1.81, 0], [0.37, 0, -2.04]]}, {"site": "N4", "mean": -2.18, "tensor": [[-2.56, 0, 0.34], [0, -1.76, 0], [0.53, 0, -2.21]]}, {"site": "I1", "mean": -1.21, "tensor": [[-1.33, 0, 0], [0, -1.13, 0], [0.05, 0, -1.18]]}, {"site": "I2", "mean": -1.23, "tensor": [[-1.33, 0, 0.04], [0, -1.14, 0], [-0.02, 0, -1.21]]}], "infrared_active_frequencies_cm-1": [35, 42, 52, 54, 60, 62, 75, 82, 86, 89, 92, 96, 109, 146, 170, 221, 238, 277, 283, 294, 307, 308, 311, 345, 374, 600, 601, 608, 621, 1050, 1063, 1722, 1745], "permittivity_that_each_adds": [0.0, 0.05, 0.12, 0.04, 0.54, 0.48, 0.08, 0.0, 0.23, 0.0, 0.27, 0.05, 0.01, 0.0, 0.0, 0.27, 0.54, 0.33, 0.36, 0.3, 0.01, 0.02, 0.19, 0.0, 0.01, 0.01, 0.02, 0.02, 0.02, 0.0, 0.0, 0.05, 0.03], "other_optical_frequencies_cm-1": [36, 40, 49, 50, 60, 61, 65, 67, 67, 80, 89, 89, 92, 110, 124, 132, 150, 177, 203, 241, 278, 279, 281, 298, 309, 315, 337, 357, 599, 599, 610, 627, 1053, 1062, 1711, 1751], "highest_polar_longitudinal_frequency_cm-1": 1773}, "ground_state": {"method": "r²SCAN", "program": "dft", "energy_above_hull_meV_per_atom": 0, "magnetic_order": "none"}, "notes_on_the_results": {"notes": ["Of the 4.06 that the ions add to the mean permittivity, 0.54 comes from the vibration at 60 cm⁻¹ (kinetic energy 62% I and 32% Sr), 0.54 from that at 238 cm⁻¹ (59% N, 21% B and 20% Sr) and 0.48 from that at 62 cm⁻¹ (61% I and 33% Sr). The lowest vibration that adds 0.1 or more is at 52 cm⁻¹ (51% I and 42% Sr), and adds 0.12. The polar vibrations' mean frequency, weighted by what each adds and taken over inverse squares, is 95 cm⁻¹. That leaves out those under 52 cm⁻¹, which together add only 0.05.", "The lowest optical vibration's kinetic energy is 47% Sr and 44% I, and the highest one's 71% B and 29% N.", "The structure's symmetry forbids piezoelectricity."]}, "run_times": {"this_property": ["r²SCAN DFPT Γ-point phonons, permittivity and Born charges with their ground state (24 atoms, 20 k-points, further k-points of its own for the field's response): 1.8 min on 16 vCPUs (AMD EPYC)."]}}